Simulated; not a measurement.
{"formula": "LaYCo2Ge4", "space_group": "Amm2", "property": "electric field gradients and quadrupole couplings", "method": {"name": "r²SCAN", "program": "dft", "known_error": "In our tests on 74 crystals, none a known magnet or with a U, 83 quadrupole couplings lay typically 10% from the measured ones, but small ones can be far off, and in four salts with nearly degenerate d orbitals Fe's Mössbauer splittings were mostly 1.6 to 3 times too large."}, "notes": ["The gradients are for atoms at rest. Vzz is the tensor's principal value of largest size. A coupling is the size of eQVzz/h, for the isotope's tabulated quadrupole moment Q (Stone, IAEA, INDC(NDS)-0833, 2021). A site's number counts its element's sites in the structure's order.", "The gradients are those of the magnetic state, whose order, uneven filling of the orbitals or slight distortion can give a site a gradient or an asymmetry that the structure's symmetry forbids. Where it makes a site's atoms differ, the largest is given. An NQR line leaves out the hyperfine field of that order, which would split it.", "The remaining notes are on the crystal's structure and ground state.", "r²SCAN puts the magnetic metals Cr, Fe and Co too low in energy beside many of their compounds, so one that has been made can seem unstable, most of all where that element is among its competing phases."], "caution": "Some of these results are doubtful; see the notes after them.", "values": {"sites": {"La": {"Vzz_1e21_V_per_m2": 4.23, "asymmetry": 0.62, "isotope": "139La", "quadrupole_coupling_size_MHz": 21.0, "highest_NQR_line_MHz": 4.33}, "Y": {"Vzz_1e21_V_per_m2": 1.73, "asymmetry": 0.51}, "Co1": {"Vzz_1e21_V_per_m2": 1.27, "asymmetry": 0.72, "Vzz_axis": "along b", "isotope": "59Co", "quadrupole_coupling_size_MHz": 12.9, "highest_NQR_line_MHz": 2.62}, "Co2": {"Vzz_1e21_V_per_m2": -1.81, "asymmetry": 0.21, "Vzz_axis": "along c (towards a neighbouring Ge)", "isotope": "59Co", "quadrupole_coupling_size_MHz": 18.4, "highest_NQR_line_MHz": 3.92}, "Ge1": {"Vzz_1e21_V_per_m2": -7.6, "asymmetry": 0.47, "isotope": "73Ge", "quadrupole_coupling_size_MHz": 36.0, "highest_NQR_line_MHz": 5.89}, "Ge2": {"Vzz_1e21_V_per_m2": 9.07, "asymmetry": 0.48, "isotope": "73Ge", "quadrupole_coupling_size_MHz": 43.0, "highest_NQR_line_MHz": 7.03}, "Ge3": {"Vzz_1e21_V_per_m2": 8.51, "asymmetry": 0.08, "isotope": "73Ge", "quadrupole_coupling_size_MHz": 40.3, "highest_NQR_line_MHz": 6.72}, "Ge4": {"Vzz_1e21_V_per_m2": 7.89, "asymmetry": 0.87, "isotope": "73Ge", "quadrupole_coupling_size_MHz": 37.4, "highest_NQR_line_MHz": 5.83}}}, "structure": {"cell": {"a": 4.171, "b": 4.222, "c": 16.751}, "sites": [["La", "2a", 0, 0, 0], ["Y", "2b", 0.5, 0, 0.22], ["Co", "2a", 0, 0, 0.7908], ["Co", "2b", 0.5, 0, 0.4295], ["Ge", "2a", 0, 0, 0.3565], ["Ge", "2a", 0, 0, 0.6572], ["Ge", "2b", 0.5, 0, 0.5687], ["Ge", "2b", 0.5, 0, 0.856]], "relaxed_in": "r²SCAN", "starting_structure": "a calculated one from the Open Quantum Materials Database"}, "ground_state": {"method": "r²SCAN", "program": "dft", "energy_above_hull_meV_per_atom": 12, "magnetic_order": "antiferromagnetic"}, "notes_on_the_results": {"notes": ["By Löwdin's projections, Co1's d orbitals hold 8.04 electrons, and dxy + dx²−y² − (dxz + dyz)/2 − dz² is +0.03, with z along the axis of Vzz; Co2's d orbitals hold 7.95 electrons, and dxy + dx²−y² − (dxz + dyz)/2 − dz² is −0.05, with z along the axis of Vzz. These counts move charge from anions to cations, so they compare only between sites with like neighbours, and to about 0.03 electron. A positive imbalance makes Vzz more positive, but uneven p orbitals, which aren't counted, often outweigh it.", "At La, Y, Ge1, Ge2, Ge3 and Ge4, a coarser mesh of k-points may change the gradient by up to a quarter, or by 0.04 × 10²¹ V/m² where it is small.", "Where the asymmetry is near 1, Vzz's sign and axis say little.", "The remaining notes are on the crystal's structure and ground state.", "Only some starts reach its moments, and DFT often gives such a metal moments that the real one lacks, so this one's may not be real."]}, "run_times": {"this_property": ["r²SCAN single point with electric field gradients, 2 runs (16 atoms, spin-polarised): 3.3 min (288 k-points) and 6.2 min (640 k-points) on 16 vCPUs (AMD EPYC).", "r²SCAN single point (16 atoms, 288 k-points, spin-polarised): 4.0 min on 16 vCPUs (AMD EPYC).", "Together these used 3.6 vCPU-hours."]}}